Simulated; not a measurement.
{"formula": "Tl3La2USe6", "space_group": "C2/m", "property": "effective masses", "method": {"name": "r²SCAN+rVV10 without spin–orbit coupling or phonons, as the bare bands' conductivity masses, averaged over each edge's carriers at 300 K", "program": "The DFT code and BoltzTraP2 26.3.1", "known_error": "We have no test on magnets or on bands as narrow as its holes', whose masses depend strongly on the functional, and whose real carriers often hop as small polarons."}, "notes": ["A carrier's mass is the harmonic mean over directions.", "The distance to the next band is the least at one k-point, among the states within 0.1 eV of the edge.", "The masses are averaged over magnetic domains.", "The moments are held in their order, which a real crystal may have lost at 300 K. Another order, even of nearly the same energy, can halve or double a heavy mass.", "In reality an actinide's 5f bands are much changed by spin–orbit coupling and by correlation, which are left out, so the figures for any edge that is made of them are only a rough guide.", "The remaining notes are on the crystal's structure and ground state.", "A partly filled 5f shell has several states in r²SCAN, and a calculation can end in one that is up to 0.1 eV per atom above the lowest, with another gap and another ranking of the magnetic orders.", "The ground state's moments on uranium are the spins alone, without the orbital moments that spin–orbit coupling brings. The real moments on uranium, and their order, may be quite different, or they may vanish.", "r²SCAN puts the filled 5f levels of uranium too high and the empty ones too low, so the real gap may be much wider than r²SCAN's.", "r²SCAN+rVV10 can choose the wrong magnetic order, or give one to a crystal that really has none."], "caution": "Some of these results are doubtful; see the notes after them.", "values": {"electron_mass_mₑ": 1.4, "electron_masses_by_direction_mₑ": {"at 6° from a": 0.95, "along b": 1.3, "at 6° from the normal to the ab plane": 2.9}, "electron_density_of_states_mass_mₑ": 2.7, "effective_density_of_conduction_states_at_300_K_per_cm3": 1.1e+20, "distance_to_the_next_conduction_band_of_its_spin_eV": 0.03, "hole_mass_mₑ": 18, "hole_masses_by_direction_mₑ": {"along b": 14, "at 8° from a": 15, "at 8° from the normal to the ab plane": 34}, "hole_density_of_states_mass_mₑ": 10, "effective_density_of_valence_states_at_300_K_per_cm3": 8.5e+20, "distance_to_the_next_valence_band_of_its_spin_eV": 0.0}, "structure": {"cell": {"a": 7.524, "b": 13.029, "c": 8.036, "beta": 108.18}, "sites": [["Tl", "2a", 0, 0, 0], ["Tl", "4g", 0, 0.3324, 0], ["La", "4h", 0, 0.1666, 0.5], ["U", "2d", 0, 0.5, 0.5], ["Se", "4i", 0.2449, 0, 0.7151], ["Se", "8j", 0.2345, 0.3366, 0.7131]], "relaxed_in": "r²SCAN+rVV10", "starting_structure": "a calculated one from the Alexandria database"}, "ground_state": {"method": "r²SCAN+rVV10", "program": "dft", "energy_above_hull_meV_per_atom": 19, "magnetic_order": "antiferromagnetic"}, "notes_on_the_results": {"notes": ["The gap of these bands, 0.82 eV, is well under HSE06's, 1.60, so their edges may be other states than the real ones, or have other shapes.", "The magnetic cell is twice as large as the crystal's primitive cell. That folds the bands, so the next band can be the same one, brought from another wavevector.", "The remaining notes are on the crystal's structure and ground state.", "The ground state's band edges weren't searched for again with spin–orbit coupling, so its gap with that may be too wide."]}, "run_times": {"this_property": ["r²SCAN+rVV10 single point with band energies, 6 runs (24 atoms, 72 k-points, spin-polarised): from 4.0 min (bands at 1 k-point) to 12 min (bands at 320 k-points) on 16 vCPUs (Intel Xeon), summing to 44 min.", "BoltzTraP2, band interpolation and Boltzmann transport (24 atoms, 21 bands, 550 irreducible k-points): 7 s on 4 vCPUs (AMD EPYC).", "Together these used 12 vCPU-hours."]}}